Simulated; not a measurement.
{"formula": "Sr4As2O", "space_group": "I4/mmm", "property": "point defect", "of": {"defect": "Fe on Sr's site", "site": ["Sr", "4c", 0, 0.5, 0]}, "method": {"name": "HSE06 supercell at one k-point, with the atoms held where r²SCAN+rVV10 left them after a search in PBEsol, and corrected for its size", "program": "VASP 6.6.1, with our DFT code for the band gap and the permittivities, and pydefect 0.10.1 for the correction", "known_error": "Twelve levels of V to Ni in five semiconductors, none an oxide or halide, lay 0.2 eV too near the valence band on average and up to 0.75."}, "notes": ["Charges from +2 to −2 were calculated, in a supercell of 56 atoms whose images lie 9.7 Å apart. There, at one mean-value k-point, away from Γ, VASP relaxed 32 defect structures with PBEsol, and then, with r²SCAN+rVV10, the best at each charge that the defect held. A relaxation stops, often at its first step in the second functional, once it is predicted to gain under 4 meV more in the first or 8 meV in the second, and that gain is counted. One that runs out of steps may have up to 50 meV left. The size correction (after Kumagai and Oba) uses a static permittivity of 25 to 44 by axis. Of two sites it is on the one that is lowest at a charge of 0, by 0.36 eV in PBEsol. Its other charges were started only there, and on another site its levels may differ.", "VASP then ran HSE06 on four of the defect's structures and on the perfect cell, with the atoms held. Those are the states that were stable in r²SCAN or might become so, with any other spin that lay lowest in PBEsol but that neither of the two could hold, and the hybrid hasn't tested any other charge. The valence-band top is the perfect cell's highest level, moved by r²SCAN's step from its k-point to the true top, and the gap of 1.8 eV is HSE06's by our DFT code.", "Where Fe has a partly filled d or f shell, its levels are less sure, since its structures and spins come from semilocal functionals, and a hybrid too can misplace such a shell.", "An electron that might trap itself beside it wasn't sought. Only the nearest neighbours are listed, so longer bonds may be left out.", "The remaining notes are on the crystal's structure and ground state.", "The gap in r²SCAN+rVV10 is typically 20 to 30% too narrow, by our tests."], "values": {"host_band_gap_eV": 1.83, "stable_charges": [0], "transition_levels": []}, "structure": {"cell": {"a": 4.827, "c": 16.284}, "sites": [["Sr", "4c", 0, 0.5, 0], ["Sr", "4e", 0, 0, 0.1731], ["As", "4e", 0, 0, 0.364], ["O", "2a", 0, 0, 0]], "relaxed_in": "r²SCAN+rVV10", "starting_structure": "a calculated one from the Materials Project"}, "ground_state": {"method": "r²SCAN+rVV10", "program": "our DFT code", "energy_above_hull_meV_per_atom": 0, "magnetic_order": "none"}, "notes_on_the_results": {"notes": ["The defect is neutral at every Fermi level, with no level found in the gap. No positive state was found to be stable in the gap (though the crossing (+1/0) lies only 0.01 eV inside the valence band). No negative state was found to be stable in the gap (though the crossing (0/−1) lies only 0.12 eV inside the conduction band).", "Counting from the valence-band top, the study from r²SCAN+rVV10's energies, in the same gap, has (+1/0) at 0.38 eV; (0/−1) at 1.70 eV.", "At a charge of 0, with four unpaired electrons and 94% of the atoms' spin on one Fe, it has 2 O at 1.97 Å and 4 As at 3.24 to 3.38 Å, where Sr had 2 O at 2.41 Å and 4 As at 3.28 Å.", "In HSE06 some of the charge is in a band at a charge of +2, so that state is left out."]}, "run_times": {"this_property": ["Our DFT code, r²SCAN single point, 2 runs (7 atoms): 6 s (75 k-points) and 7 s (243 k-points) on 4 vCPUs (AMD EPYC).", "Our DFT code, r²SCAN single point with band energies, 2 runs (7 atoms, 75 k-points): 6 s (bands at 6 k-points) and 13 s (bands at 39 k-points) on 4 vCPUs (AMD EPYC).", "Our DFT code, HSE06 single point with band energies (7 atoms, 75 k-points, bands at 1 k-point): 24 s on 16 vCPUs (AMD EPYC).", "Our DFT code, r²SCAN single point with band energies (7 atoms, 147 k-points, bands at 4 k-points): 8 s on 4 vCPUs (AMD EPYC).", "Our DFT code, r²SCAN DFPT Γ-point phonons, permittivity and Born charges with their ground state (7 atoms, 72 k-points, further k-points of its own for the field's response): 18 s on 16 vCPUs (AMD EPYC).", "Our DFT code, r²SCAN DFPT Γ-point phonons with their ground state (7 atoms, 392 k-points): 32 s on 16 vCPUs (AMD EPYC).", "pydefect, finite-size charge corrections, 35 runs: 2 to 4 s each on 4 vCPUs (AMD EPYC), summing to 94 s.", "Its runs, timed or not, include those on the perfect crystal, and the semilocal search for the defect's structures."]}}